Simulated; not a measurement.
{"formula": "KHg(CN)2I", "space_group": "Cmcm", "property": "electronic permittivity and Born charges", "method": {"name": "HSE06 perturbation theory, with the ions held, on the structure from r²SCAN+rVV10", "program": "dft", "known_error": "In our tests of HSE06 on 19 crystals without moments, the electronic permittivity was typically 2% from the measured one, and at worst 35% too low."}, "notes": ["The indices and the reflectance, at normal incidence, hold well below the gap and above the vibrations, and the polarisability is by Clausius and Mossotti's relation. A single permittivity is a mean over directions, and the single index and the reflectance follow from the mean electronic permittivity. The principal indices are listed lowest first, and the birefringence is their spread.", "Tensors have x along a and y in the plane of a and b, and a Born tensor is that of the atom at its site's listed position, with a row for each direction of the field.", "The structure's stability wasn't tested in HSE06.", "The values leave out spin–orbit coupling.", "The remaining notes are on the crystal's structure and ground state.", "The gap in r²SCAN+rVV10 is typically 20 to 30% too narrow, by our tests.", "With spin–orbit coupling a gap in r²SCAN+rVV10 is usually too narrow, so it needn't be nearer the real one than the gap without."], "structure": {"cell": {"a": 4.394, "b": 15.98, "c": 9.542}, "sites": [["K", "4c", 0, 0.2373, 0.25], ["Hg", "4a", 0, 0, 0], ["C", "8f", 0, 0.1231, 0.5563], ["N", "8f", 0, 0.1934, 0.5857], ["I", "4c", 0, 0.553, 0.25]], "relaxed_in": "r²SCAN+rVV10", "starting_structure": "a calculated one from the Materials Project"}, "values": {"electronic_permittivity": 3.27, "refractive_index": 1.81, "principal_refractive_indices": [1.729, 1.828, 1.862], "birefringence": 0.133, "reflectance_below_the_gap": 0.083, "electronic_polarisability_Å3_per_formula_unit": 17.2, "electronic_permittivity_tensor": [[3.34, 0, 0], [0, 2.99, 0], [0, 0, 3.47]], "born_charges_e": [{"site": "K", "mean": 1.28, "tensor": [[1.23, 0, 0], [0, 1.46, 0], [0, 0, 1.14]]}, {"site": "Hg", "mean": 2.21, "tensor": [[2.5, 0, 0], [0, 1.31, 0.27], [0, 0.55, 2.83]]}, {"site": "C", "mean": -0.37, "tensor": [[-0.49, 0, 0], [0, -0.11, 0.07], [0, 0.11, -0.53]]}, {"site": "N", "mean": -0.59, "tensor": [[-0.42, 0, 0], [0, -0.89, -0.09], [0, -0.21, -0.47]]}, {"site": "I", "mean": -1.56, "tensor": [[-1.92, 0, 0], [0, -0.79, 0], [0, 0, -1.97]]}]}, "ground_state": {"method": "r²SCAN+rVV10", "program": "dft", "energy_above_hull_meV_per_atom": 368, "magnetic_order": "none"}, "run_times": {"this_property": ["HSE06 single point (14 atoms, 10 k-points): 7 s on 16 vCPUs (AMD EPYC).", "HSE06 DFPT permittivity and Born charges with their ground state (14 atoms, 10 k-points, further k-points of its own for the field's response): 76 s on 16 vCPUs (AMD EPYC).", "Together these used 22 vCPU-minutes."]}}